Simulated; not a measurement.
{"formula": "LiMn5I12", "space_group": "C2/m", "property": "electric field gradients and quadrupole couplings", "method": {"name": "r²SCAN+U+rVV10 (U = 1.7 eV on Mn)", "program": "dft", "known_error": "In our tests on 74 crystals, none a known magnet or with a U, 83 quadrupole couplings lay typically 10% from the measured ones, but small ones can be far off, and in four salts with nearly degenerate d orbitals Fe's Mössbauer splittings were mostly 1.6 to 3 times too large."}, "notes": ["The gradients are for atoms at rest. Vzz is the tensor's principal value of largest size. A coupling is the size of eQVzz/h, for the isotope's tabulated quadrupole moment Q (Stone, IAEA, INDC(NDS)-0833, 2021). A site's number counts its element's sites in the structure's order.", "Spin–orbit coupling is left out, which can move the gradients at and beside I. In our tests it moved some heavy elements' by next to nothing, and Bi's in Bi₂Se₃ by over half.", "The gradients are those of the magnetic state, whose order, uneven filling of the orbitals or slight distortion can give a site a gradient or an asymmetry that the structure's symmetry forbids. Where it makes a site's atoms differ, the largest is given. An NQR line leaves out the hyperfine field of that order, which would split it.", "The remaining notes are on the crystal's structure and ground state.", "r²SCAN+U+rVV10 can choose the wrong magnetic order, or give one to a crystal that really has none."], "caution": "Some of these results are doubtful; see the notes after them.", "structure": {"cell": {"a": 7.12, "b": 12.335, "c": 13.913, "beta": 99.83}, "sites": [["Li", "2a", 0, 0, 0], ["Mn", "2d", 0, 0.5, 0.5], ["Mn", "4g", 0, 0.3333, 0], ["Mn", "4h", 0, 0.1665, 0.5], ["I", "4i", 0.1256, 0, 0.3771], ["I", "4i", 0.301, 0, 0.8784], ["I", "8j", 0.126, 0.3334, 0.3778], ["I", "8j", 0.2113, 0.1707, 0.1215]], "relaxed_in": "r²SCAN+U+rVV10 (U = 1.7 eV on Mn)", "starting_structure": "a guess, made by putting other elements into another crystal's structure, and relaxing or resizing it with learned potentials"}, "values": {"sites": {"Li": {"Vzz_1e21_V_per_m2": 0.0}, "Mn1": {"Vzz_1e21_V_per_m2": -0.21, "asymmetry": 0.68, "isotope": "55Mn", "quadrupole_coupling_size_MHz": 1.65, "highest_NQR_line_MHz": 0.46}, "Mn2": {"Vzz_1e21_V_per_m2": -0.2, "asymmetry": 0.02, "isotope": "55Mn", "quadrupole_coupling_size_MHz": 1.61, "highest_NQR_line_MHz": 0.483}, "Mn3": {"Vzz_1e21_V_per_m2": -0.2, "asymmetry": 0.32, "isotope": "55Mn", "quadrupole_coupling_size_MHz": 1.59, "highest_NQR_line_MHz": 0.467}, "I1": {"Vzz_1e21_V_per_m2": -3.77, "asymmetry": 0.01, "Vzz_axis": "at 54° to its shortest bond (to Mn)", "isotope": "127I", "quadrupole_coupling_size_MHz": 62.6, "highest_NQR_line_MHz": 18.8}, "I2": {"Vzz_1e21_V_per_m2": -22.9, "asymmetry": 0.76, "Vzz_axis": "towards a neighbouring Li", "isotope": "127I", "quadrupole_coupling_size_MHz": 381, "highest_NQR_line_MHz": 105}, "I3": {"Vzz_1e21_V_per_m2": -4.28, "asymmetry": 0.01, "Vzz_axis": "at 54° to its shortest bond (to Mn)", "isotope": "127I", "quadrupole_coupling_size_MHz": 71.3, "highest_NQR_line_MHz": 21.4}, "I4": {"Vzz_1e21_V_per_m2": -22.9, "asymmetry": 0.76, "Vzz_axis": "towards a neighbouring Li", "isotope": "127I", "quadrupole_coupling_size_MHz": 381, "highest_NQR_line_MHz": 105}}}, "ground_state": {"method": "r²SCAN+U+rVV10", "program": "dft", "energy_above_hull_meV_per_atom": 21, "magnetic_order": "ferromagnetic", "kind_of_order_is_decided_in_this_method": false}, "notes_on_the_results": {"notes": ["By Löwdin's projections, I2's p orbital along the axis of Vzz holds 1.91 electrons, and the two across it 1.78 each on average; I3's p orbital along the axis of Vzz holds 1.85 electrons, and the two across it 1.82 each on average; I4's p orbital along the axis of Vzz holds 1.91 electrons, and the two across it 1.78 each on average. These counts move charge from anions to cations, so they compare only between sites with like neighbours, and to about 0.03 electron. In our tests an imbalance of under 0.2 electron followed the gradient poorly.", "At Li, Vzz is under 0.005 in size, and is counted as zero.", "At Mn1, Mn2 and Mn3, a coarser mesh of k-points may change the gradient by up to a quarter, or by 0.04 × 10²¹ V/m² where it is small.", "The remaining notes are on the crystal's structure and ground state.", "The magnetic order is undecided, since the lowest states are too close to rank with confidence.", "The electrons with a U may settle in several states, and this is the lowest that a search found in this cell.", "The ground state's Fermi level lies about 0.2 eV below a gap of about 2.5 eV, with 1 hole between them for every 18 atoms.", "The crystal comes out as a metal with its U, which suits insulators: a U favours moments, and an order of charges or orbitals that would open a gap can be missed."]}, "run_times": {"this_property": ["r²SCAN+U+rVV10 single point with electric field gradients, 2 runs (18 atoms, spin-polarised): 3.4 min (144 k-points) and 5.5 min (324 k-points) on 16 vCPUs (Intel Xeon).", "r²SCAN+U+rVV10 single point (18 atoms, 160 k-points, spin-polarised): 3.0 min on 16 vCPUs (Intel Xeon).", "Together these used 3.2 vCPU-hours."]}}